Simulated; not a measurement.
{"formula": "CoSi2", "space_group": "Fm-3m", "property": "relaxed structure and ground state", "method": {"name": "OFR2", "program": "VASP 6.6.1", "in_general": "The crystal is relaxed with density functional theory in VASP, a plane-wave PAW code, using OFR2, a meta-GGA functional that takes the density's Laplacian in place of the orbitals' kinetic energy, with spin. DFT starts from a learned potential's guess (PET-MAD or PET-OMat) where that lies near the starting structure, and from the starting structure too where the guess goes far. A few collinear magnetic orders are tried wherever a moment survives, and the relaxation keeps the starting symmetry unless such an order lowers it. All this is at 0 K, for perfectly ordered crystals, without zero-point energy, spin–orbit coupling, a Hubbard U or long-range dispersion forces. VASP gives the energies, forces and stresses, and our own optimiser moves the atoms and the cell, with the stress corrected for the finite cutoff. In our tests 14 of 17 magnets with up to four atoms gave a result, for 4 to 38 core-hours each, and most larger ones hadn't after three hours on 16 CPUs. Its stress missed its energy's slope by enough to move the volumes of elemental H, Mn and Fe by 4 to 5%, and its forces on Zr were noisy by up to 0.08 eV/Å. Two elements that it doesn't take here converged in it to energies that seem too low by over 0.1 eV per atom, and a compound could do the same.", "caveats": ["In our tests this functional took one or more elements, which it isn't run on, to energies that seem too low by over 0.1 eV per atom. A compound could do the same."]}, "values": {"volume_Å3_per_atom": 12.51, "density_g_per_cm3": 5.09, "formation_energy_eV_per_atom": -0.467, "band_gap_eV": 0.0, "magnetic_order": "none"}, "structure": {"cell": {"a": 5.314}, "sites": [["Co", "4a", 0, 0, 0], ["Si", "8c", 0.25, 0.25, 0.25]], "relaxed_in": "OFR2", "starting_structure": "a measured one from the Crystallography Open Database", "before_relaxation": {"space_group": "Fm-3m", "cell": {"a": 5.365}, "sites": [["Co", "4a", 0, 0, 0], ["Si", "8c", 0.25, 0.25, 0.25]]}}, "measured": ["Measured at an unlisted temperature: a = 5.365 Å (Comptes Rendus Hebdomadaires des Seances de l'Academie des Sciences 231, 626, 1950; COD 1008148). The relaxed volume is 2.8% smaller."], "notes_on_the_results": {"notes": ["Relaxed CoSi₂: space group Fm-3m, 3 atoms in the primitive cell, 12.51 Å³ per atom, 5.09 g/cm³", "Neighbours: Co has 8 Si at 2.30 Å [cube]. Si has 4 Co at 2.30 Å and 6 Si at 2.66 Å. The shortest Co–Co distance is 3.76 Å.", "Formation energy: −0.467 eV per atom, from ferromagnetic hcp Co (space group P6_3/mmc) and Si (space group Fd-3m).", "Magnetism: no moments. No lower state came from starting with parallel spins.", "Band gap (OFR2): none, so it is a metal. The density of states at the Fermi level, averaged over about 0.1 eV, is 0.34 per eV per atom."]}, "run_times": {"this_calculation": ["VASP, OFR2 single point, 4 runs (3 atoms, light settings): from 19 s (5×5×5 k-mesh, spin-polarised) to 48 s (9×9×9 k-mesh, spin-polarised) on 4 vCPUs (AMD EPYC), summing to 2.5 min.", "The learned potential PET-OMat, finite-difference Hessian to precondition DFT's relaxation, 2 runs (3 atoms): 9 to 12 s each on 4 vCPUs (AMD EPYC).", "VASP, OFR2 relaxation, 2 runs (3 atoms, 3 steps): 81 s (8×8×8 k-mesh) and 2.5 min (14×14×14 k-mesh) on 4 vCPUs (AMD EPYC).", "VASP, OFR2 single point with band energies (3 atoms, 11×11×11 k-mesh, bands at 108 k-points): 69 s on 4 vCPUs (AMD EPYC).", "Together these used 31 vCPU-minutes."]}}